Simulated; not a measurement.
{"formula": "Y2NiPt3Si4", "space_group": "P-4m2", "property": "orbital make-up of the electronic states", "method": {"name": "r²SCAN, with Löwdin's projections of the states", "program": "our DFT code", "known_error": "In our tests on 61 crystals, our DFT code and VASP agreed within 0.05 eV on a centre and 1 point on a share nine times in ten, but another choice of orbitals often changes a share by 10 to 60% of itself, and typically moves a centre by 0.1 eV, or by 0.3 for an early metal's d and 0.7 for a metal's p."}, "notes": ["Our DFT code projects the states on free atoms' orbitals, made orthogonal by Löwdin's method, and our own script averages over energy, so counts and shares are approximate.", "A shell's centre is the mean energy of the middle 80% of its filled states, over all its element's atoms, and its marks are the means around their 10% and 90% points. Its count includes its share of the bonds, so a formally empty shell has one too.", "Energies are from the Fermi level, and states are counted down to −12 eV, or −17 for Y 4d and Si 3p. A shell may have gaps between its marks, so its centre is a mean and needn't be a level. Weight in a distant band can pull a mark far out, and the centre too.", "Densities of states are of both spins, and are converged to about 5%, except beside narrow peaks and in dips. Those at the Fermi level are averaged over about 0.1 eV, so beside a steep edge they take in its tail.", "The rest of the states lies in shells that aren't named, such as most elements' outer s, or in no orbital, as between the atoms. Most metals' empty p shells aren't projected on, so their neighbours' counts and shares take in part of that weight.", "The d shell of Y is wide enough to take in part of the neighbours' states, so its weight in the filled states and at the Fermi level can be too high.", "These states are calculated without spin–orbit coupling, which would split Pt 5d."], "values": {"filled_shells": {"Y 4d": {"electrons_per_atom": 2.2, "centre_eV": -2.91, "lower_mark_eV": -8.2, "upper_mark_eV": -0.4}, "Ni 3d": {"electrons_per_atom": 8.9, "centre_eV": -2.05, "lower_mark_eV": -3.4, "upper_mark_eV": -0.8}, "Pt 5d": {"electrons_per_atom": 8.9, "centre_eV": -4.76, "lower_mark_eV": -6.8, "upper_mark_eV": -2.4}, "Si 3p": {"electrons_per_atom": 2.9, "centre_eV": -4.2, "lower_mark_eV": -7.6, "upper_mark_eV": -0.9}}, "states_at_the_fermi_level_per_eV_per_atom": 0.48, "mean_states_per_eV_per_atom_in_ranges_from_the_fermi_level": {"−1.5 to 0 eV": 0.52, "−0.3 to 0 eV": 0.49, "0 to 0.3 eV": 0.42, "0 to 1.5 eV": 0.32}, "shares_at_the_fermi_level_percent": {"Si 3p": 28, "Y 4d": 28, "Ni 3d": 17, "Pt 5d": 16, "the rest": 11}, "states_at_the_fermi_level_per_eV_per_atom_of_its_element": {"Y 4d": 0.66, "Ni 3d": 0.84, "Pt 5d": 0.26, "Si 3p": 0.33}}, "structure": {"cell": {"a": 4.1, "c": 9.906}, "sites": [["Y", "2g", 0, 0.5, 0.2456], ["Ni", "1a", 0, 0, 0], ["Pt", "1b", 0.5, 0.5, 0], ["Pt", "2g", 0, 0.5, 0.6289], ["Si", "1c", 0.5, 0.5, 0.5], ["Si", "1d", 0, 0, 0.5], ["Si", "2g", 0, 0.5, 0.8724]], "relaxed_in": "r²SCAN", "starting_structure": "a calculated one from the Alexandria database"}, "ground_state": {"method": "r²SCAN", "program": "our DFT code", "energy_above_hull_meV_per_atom": 2, "magnetic_order": "none"}, "notes_on_the_results": {"notes": ["Within 1.5 eV of the Fermi level the density of states, per eV and atom and averaged over about 0.1 eV, is highest (0.58) at the lower end of that range. Within 1.5 eV of the Fermi level it is lowest (0.26) at +0.70 eV."]}, "run_times": {"this_property": ["Our DFT code, r²SCAN single point with density of states (10 atoms, 324 k-points, 1,792-point k-mesh for the density of states): 23 s on 16 vCPUs (AMD EPYC)."]}}